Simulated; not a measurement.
{"formula": "YMg14Zr", "space_group": "P-6m2", "property": "Bader charges", "method": {"name": "r²SCAN, with Bader's analysis of the density", "program": "our DFT code", "known_error": "In our tests on over 100 crystals, our DFT code's and VASP's mean charges of an element differed by 0.01 e in the median, and by about 0.3 e at most, in perchlorates, where our DFT code's match a calculation with all the electrons."}, "notes": ["A Bader charge is not an oxidation state: in a salt it's usually smaller, and in an alloy it also counts how the atoms share the space.", "Our own script averages the atoms' charges, and gives any maximum of the density on a bond between two like atoms of a non-metal or metalloid to those atoms.", "Electrons between the atoms, as in an electride, count as an atom's unless the density has a maximum there.", "The remaining notes are on the crystal's structure and ground state.", "r²SCAN can give a metal moments that are too large, or that the real one lacks, and can choose the wrong order."], "caution": "Some of these results are doubtful; see the notes after them.", "values": {"mean_charges_e": {"Y": null, "Mg": null, "Zr": -5.83}, "mean_basin_volumes_Å3": {"Y": 24.5, "Mg": 16.7, "Zr": 84.1}, "electrons_outside_the_atoms_per_formula_unit": null}, "structure": {"cell": {"a": 6.501, "c": 10.23}, "sites": [["Y", "1a", 0, 0, 0], ["Mg", "2h", "1/3", "2/3", 0.2449], ["Mg", "3j", 0.5051, 0.4949, 0], ["Mg", "3k", 0.5014, 0.4986, 0.5], ["Mg", "6n", 0.8336, 0.1664, 0.2562], ["Zr", "1b", 0, 0, 0.5]], "relaxed_in": "r²SCAN", "starting_structure": "a calculated one from the Alexandria database"}, "ground_state": {"method": "r²SCAN", "program": "our DFT code", "energy_above_hull_meV_per_atom": 65, "magnetic_order": "ferromagnetic", "kind_of_order_is_decided_in_this_method": false}, "notes_on_the_results": {"notes": ["The density has maxima away from the nuclei, whose 3.25 electrons per formula unit belong to no atom.", "Some are so faint that a small change of the density could remove them. Y has +0.72 e with them and about −0.36 without and Mg has +0.60 e with them and about +0.44 without, so these charges are not settled.", "The basins leave out 8% of the cell, where the density is under 0.001 electrons per bohr³ or belongs to no atom.", "The remaining notes are on the crystal's structure and ground state.", "Another structure of this formula, one from the Materials Project in space group Amm2, lies 6 meV per atom below the crystal.", "The magnetic order is undecided, since the lowest states are too close to rank with confidence."]}, "run_times": {"this_property": ["Our DFT code, r²SCAN single point with Bader charges (16 atoms, 800 k-points, spin-polarised): 2.8 min on 16 vCPUs (Intel Xeon)."]}}